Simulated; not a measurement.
{"formula": "In2UI4Cl2", "space_group": "C2/m", "property": "Bader charges", "method": {"name": "r²SCAN+rVV10, with Bader's analysis of the density", "program": "our DFT code", "known_error": "In our tests on over 100 crystals, our DFT code's and VASP's mean charges of an element differed by 0.01 e in the median, and by about 0.3 e at most, in perchlorates, where our DFT code's match a calculation with all the electrons."}, "notes": ["A Bader charge is not an oxidation state: in a salt it's usually smaller, and in an alloy it also counts how the atoms share the space.", "Our own script averages the atoms' charges, and gives any maximum of the density on a bond between two like atoms of a non-metal or metalloid to those atoms.", "The values leave out spin–orbit coupling.", "The remaining notes are on the crystal's structure and ground state.", "A partly filled 5f shell has several states in r²SCAN, and a calculation can end in one that is up to 0.1 eV per atom above the lowest, with another gap and another ranking of the magnetic orders.", "The ground state's moments on uranium are the spins alone, without the orbital moments that spin–orbit coupling brings. The real moments on uranium, and their order, may be quite different, or they may vanish.", "r²SCAN puts the filled 5f levels of uranium too high and the empty ones too low, so the real gap may be much wider than r²SCAN's, as it was by 1.5 to 2 eV in our tests of three dioxides.", "With spin–orbit coupling a gap in r²SCAN+rVV10 is usually too narrow, so it needn't be nearer the real one than the gap without.", "r²SCAN+rVV10 can choose the wrong magnetic order, or give one to a crystal that really has none."], "caution": "The crystal's structure or ground state is in some doubt; see the notes after the results.", "structure": {"cell": {"a": 12.997, "b": 8.243, "c": 6.379, "beta": 97.96}, "sites": [["In", "4i", 0.3181, 0, 0.7693], ["U", "2a", 0, 0, 0], ["I", "8j", 0.1129, 0.2594, 0.7814], ["Cl", "4i", 0.1499, 0, 0.3019]], "relaxed_in": "r²SCAN+rVV10", "starting_structure": "a calculated one from the Alexandria database"}, "values": {"mean_charges_e": {"In": 0.71, "U": 2.13, "I": -0.56, "Cl": -0.65}, "mean_basin_volumes_Å3": {"In": 34.6, "U": 20.6, "I": 46.5, "Cl": 31.4}}, "ground_state": {"method": "r²SCAN+rVV10", "program": "our DFT code", "energy_above_hull_meV_per_atom": 91, "magnetic_order": "ferromagnetic", "kind_of_order_is_decided_in_this_method": false}, "notes_on_the_results": {"notes": ["The remaining notes are on the crystal's structure and ground state.", "The crystal's relaxation moved far from the starting structure.", "The magnetic order is undecided, since the lowest states are too close to rank with confidence.", "The gap depends on the order: in r²SCAN+rVV10 and on the same k-points, another state, with opposed spins and no net moment, has a gap that is 0.09 eV wider."]}, "run_times": {"this_property": ["Our DFT code, r²SCAN+rVV10 single point with Bader charges (9 atoms, 144 k-points, spin-polarised): 85 s on 16 vCPUs (Intel Xeon)."]}}